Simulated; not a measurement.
{"formula": "Cd2SbP2I", "space_group": "C2/c", "property": "effective masses", "method": {"name": "r²SCAN+rVV10 without spin–orbit coupling or phonons, as the bare bands' conductivity masses, averaged over each edge's carriers at 300 K", "program": "The DFT code and BoltzTraP2 26.3.1", "known_error": "In our tests against HSE06 with spin–orbit coupling, r²SCAN's mean masses were 8% off for the electrons of 12 semiconductors and 13% off for the holes of nine, which were mostly too light."}, "notes": ["A carrier's mass is the harmonic mean over directions.", "The distance to the next band is the least at one k-point, among the states within 0.1 eV of the edge.", "Coordinates of k are in the reciprocal axes of the conventional cell.", "The remaining notes are on the crystal's structure and ground state.", "The gap in r²SCAN+rVV10 is typically 20 to 30% too narrow, by our tests."], "values": {"electron_mass_mₑ": 0.38, "electron_masses_by_direction_mₑ": {"at 17° from [10−1]": 1.0, "across that direction": 0.29}, "electron_density_of_states_mass_mₑ": 0.67, "effective_density_of_conduction_states_at_300_K_per_cm3": 1.4e+19, "conduction_bottom_at": "near k = (0, 0.5, 0)", "distance_to_the_next_conduction_band_eV": 0.44, "hole_mass_mₑ": 0.95, "hole_masses_by_direction_mₑ": {"at 10° from [101]": 0.62, "at 4° from [10−1]": 1.1, "along b": 1.7}, "hole_density_of_states_mass_mₑ": 1.6, "effective_density_of_valence_states_at_300_K_per_cm3": 5.1e+19, "valence_top_at": "near k = (0.8, 0.06, −0.19)", "distance_to_the_next_valence_band_eV": 0.05}, "structure": {"cell": {"a": 8.691, "b": 9.681, "c": 7.816, "beta": 99.12}, "sites": [["Cd", "8f", 0.2274, 0.1338, 0.2853], ["Sb", "4e", 0, 0.7793, 0.25], ["P", "8f", 0.1102, 0.0432, 0.974], ["I", "4e", 0, 0.3696, 0.25]], "relaxed_in": "r²SCAN+rVV10", "starting_structure": "a calculated one, made by putting other elements into a structure from the Materials Project or the Crystallography Open Database and relaxing it with the learned potential PET-OMat"}, "ground_state": {"method": "r²SCAN+rVV10", "program": "dft", "energy_above_hull_meV_per_atom": 14, "magnetic_order": "none"}, "run_times": {"this_property": ["r²SCAN+rVV10 single point with band energies, 6 runs (12 atoms, 32 k-points): from 7 s (bands at 56 k-points) to 49 s (bands at 274 k-points) on 16 vCPUs (Intel Xeon), summing to 2.6 min.", "r²SCAN+rVV10 single point with band energies (12 atoms, 32 k-points, bands at 2 k-points): 13 s on 4 vCPUs (Intel Xeon).", "BoltzTraP2, band interpolation and Boltzmann transport (12 atoms, 5 bands, 774 irreducible k-points): 37 s on 4 vCPUs (Intel Xeon).", "Together these used 45 vCPU-minutes."]}}